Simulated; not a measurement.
{"formula": "C2H2BrN3Zn", "space_group": "P2_1/c", "property": "electric field gradients and quadrupole couplings", "method": {"name": "r²SCAN+rVV10", "program": "dft", "known_error": "In our tests on 74 crystals, 83 quadrupole couplings of various elements lay typically 10% from the measured ones, and within 25% four times in five, though small ones can be far off."}, "notes": ["The gradients are for atoms at rest. Vzz is the tensor's principal value of largest size. A coupling is the size of eQVzz/h, for the isotope's tabulated quadrupole moment Q (Stone, IAEA, INDC(NDS)-0833, 2021). A site's number counts its element's sites in the structure's order.", "Our tests had no ²H, and no ¹⁴N in a molecule. Where water or a CH₃, NH₃ or NH₄ group turns, a measured coupling is an average, and can be far smaller.", "The remaining notes are on the crystal's structure and ground state.", "The gap in r²SCAN+rVV10 is typically 20 to 30% too narrow, by our tests."], "values": {"sites": {"Zn": {"Vzz_1e21_V_per_m2": -1.45, "asymmetry": 0.07, "isotope": "67Zn", "quadrupole_coupling_size_MHz": 4.28, "highest_NQR_line_MHz": 1.28}, "C1": {"Vzz_1e21_V_per_m2": -2.3, "asymmetry": 0.61}, "C2": {"Vzz_1e21_V_per_m2": -2.34, "asymmetry": 0.66}, "N1": {"Vzz_1e21_V_per_m2": 6.9, "asymmetry": 0.51, "isotope": "14N", "quadrupole_coupling_size_MHz": 3.41, "highest_NQR_line_MHz": 2.99}, "N2": {"Vzz_1e21_V_per_m2": -4.17, "asymmetry": 0.78, "isotope": "14N", "quadrupole_coupling_size_MHz": 2.06, "highest_NQR_line_MHz": 1.95}, "N3": {"Vzz_1e21_V_per_m2": 6.83, "asymmetry": 0.57, "isotope": "14N", "quadrupole_coupling_size_MHz": 3.38, "highest_NQR_line_MHz": 3.01}, "H1": {"Vzz_1e21_V_per_m2": 2.75, "asymmetry": 0.09, "isotope": "2H", "quadrupole_coupling_size_MHz": 0.19, "highest_NQR_line_MHz": 0.147}, "H2": {"Vzz_1e21_V_per_m2": 2.84, "asymmetry": 0.09, "isotope": "2H", "quadrupole_coupling_size_MHz": 0.197, "highest_NQR_line_MHz": 0.152}, "Br": {"Vzz_1e21_V_per_m2": 23.9, "asymmetry": 0.07, "Vzz_axis": "towards a neighbouring Zn", "isotope": "79Br", "quadrupole_coupling_size_MHz": 179, "highest_NQR_line_MHz": 89.3}}}, "structure": {"cell": {"a": 6.256, "b": 9.613, "c": 9.727, "beta": 115.69}, "sites": [["Zn", "4e", 0.2287, 0.0739, 0.1806], ["C", "4e", 0.0402, 0.6793, 0.7732], ["C", "4e", 0.2364, 0.2506, 0.4336], ["N", "4e", 0.0419, 0.5974, 0.6647], ["N", "4e", 0.1309, 0.2239, 0.2834], ["N", "4e", 0.137, 0.1428, 0.9691], ["H", "4e", 0.1589, 0.6667, 0.8928], ["H", "4e", 0.3814, 0.1912, 0.5164], ["Br", "4e", 0.3588, 0.5495, 0.181]], "relaxed_in": "r²SCAN+rVV10", "starting_structure": "a measured one from the Crystallography Open Database"}, "ground_state": {"method": "r²SCAN+rVV10", "program": "dft", "energy_above_hull_meV_per_atom": 115, "magnetic_order": "none"}, "notes_on_the_results": {"notes": ["Among the atoms of Br, Vzz lies along 2 different directions.", "By Löwdin's projections, Br's p orbital along the axis of Vzz holds 1.78 electrons, and the two across it 1.96 each on average. These counts move charge from anions to cations, so they compare only between sites with like neighbours, and to about 0.03 electron. In our tests an imbalance of under 0.2 electron followed the gradient poorly."]}, "run_times": {"this_property": ["r²SCAN+rVV10 single point with electric field gradients (36 atoms, 72 k-points): 19 s on 16 vCPUs (AMD EPYC).", "r²SCAN+rVV10 single point (36 atoms, 72 k-points): 26 s on 16 vCPUs (AMD EPYC).", "Together these used 12 vCPU-minutes."]}}